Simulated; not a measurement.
{"formula": "Sc4Ir2CuZn", "space_group": "R-3m", "property": "plasma frequency and Fermi velocity", "method": {"name": "r²SCAN", "program": "The DFT code and BoltzTraP2 26.3.1", "known_error": "In our tests on 28 metals, its plasma frequencies missed the measured ones by 13% in the median and were mostly too high, most of all in the magnets Fe and FeSn, at 1.7 and 2.6 times the measured."}, "notes": ["BoltzTraP2 interpolated the bands from 8570 irreducible k-points. The sums over the Fermi surface are at 300 K, without spin–orbit coupling. The plasma frequency is Drude's, unscreened. All electrons are taken to have one mean free path λ, which isn't calculated. Correlations that make electrons heavier are left out."], "values": {"plasma_frequency_eV": 4.87, "rms_fermi_velocity_1e5_m_per_s": 5.06, "resistivity_times_mean_free_path_1e-16_ohm_m2": 11.0, "lowest_plasma_frequency_eV": 4.86, "highest_plasma_frequency_eV": 4.88, "resistivity_times_mean_free_path_along_best_axis_1e-16_ohm_m2": 10.9, "resistivity_times_mean_free_path_along_worst_axis_1e-16_ohm_m2": 11.0}, "structure": {"cell": {"a": 4.585, "c": 22.451}, "sites": [["Sc", "6c", 0, 0, 0.1234], ["Sc", "6c", 0, 0, 0.3735], ["Ir", "6c", 0, 0, 0.2494], ["Cu", "3a", 0, 0, 0], ["Zn", "3b", 0, 0, 0.5]], "relaxed_in": "r²SCAN", "starting_structure": "a calculated one from the Alexandria database"}, "ground_state": {"method": "r²SCAN", "program": "dft", "energy_above_hull_meV_per_atom": 7, "magnetic_order": "none"}, "notes_on_the_results": {"notes": ["The plasma frequency is 4.86 eV in the ab plane and 4.88 along c, with a root mean square of 4.87. On their own k-mesh, these sums have 0.60 states per eV and atom at the Fermi level.", "The resistivity times λ is 11.0 × 10⁻¹⁶ Ω m² in the ab plane and 10.9 along c, with a harmonic mean of 11.0."]}, "run_times": {"this_property": ["r²SCAN single point with band energies, 2 runs (8 atoms, 392 k-points): 14 s (bands at 58 k-points) and 19 s (bands at 144 k-points) on 4 vCPUs (AMD EPYC).", "r²SCAN single point with band energies, 14 runs (8 atoms, 392 k-points): from 9 s (bands at 320 k-points) to 36 s (bands at 1,714 k-points) on 16 vCPUs (AMD EPYC), summing to 4.7 min.", "BoltzTraP2, band interpolation and Boltzmann transport, 5 runs (8 atoms, 4 bands): from 4 s (58 irreducible k-points) to 58 s (2,891 irreducible k-points) on 4 vCPUs (AMD EPYC), summing to 79 s.", "BoltzTraP2, band interpolation and Boltzmann transport (8 atoms, 4 bands, 8,570 irreducible k-points): 4.5 min on 32 vCPUs (Intel Xeon).", "Together these used 3.8 vCPU-hours."]}}